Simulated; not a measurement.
{"formula": "Al2VO(BO3)2", "space_group": "R32", "property": "magnetocrystalline anisotropy and orbital moments", "method": {"name": "r²SCAN with spin–orbit coupling, in the projected form, by second variation", "program": "dft", "known_error": "Our tests hardly cover such a crystal, and so don't give its error. r²SCAN has no unique form for spins that can tilt. On 60 random magnets with small cells, in the DFT code but with older PAW data and coarser k-meshes, the spin–orbit part in its multicollinear form, which we trust less, differed from the projected form's by a median of 21%, and had the other sign for 6. In the projected form, second variation came within 10% of self-consistent runs for 56 of the 58 of those that had both."}, "notes": ["These values belong to the calculated collinear order, which may well not be the real one, and another order would have others.", "Spin–orbit coupling is added to the collinear state by second variation. In r²SCAN the spin moments within atomic spheres are V ±2.31 μB. This calculation leaves out the U, so its moments and gap differ from the ground state's. Without spin–orbit coupling, and on a rough k-mesh, the gap is about 2.2 eV.", "The anisotropy is for 0 K, and includes the dipolar energy. We haven't tested the orbital moments against measurements.", "The remaining notes are on the crystal's structure and ground state.", "In our tests on oxides, the gap in r²SCAN with a U missed measured ones by 0.5 eV on average, and was about as often too wide as too narrow.", "r²SCAN+U can choose the wrong magnetic order, or give one to a crystal that really has none."], "structure": {"cell": {"a": 4.676, "c": 22.91}, "sites": [["Al", "6c", 0, 0, 0.4269], ["V", "3a", 0, 0, 0], ["B", "6c", 0, 0, 0.2704], ["O", "3b", 0, 0, 0.5], ["O", "18f", 0.0063, 0.7102, 0.2713]], "relaxed_in": "r²SCAN+U (U = 1 eV on V)", "starting_structure": "a calculated one from the Open Quantum Materials Database"}, "values": {"anisotropy_constant_MJ_per_m3": -0.2, "anisotropy_energy_meV_per_magnetic_atom": -0.18, "easy_plane_at_right_angles_to": "c", "direction_is_clear_of_the_known_error": null, "orbital_moments_μB": {"spins along c": {"V": -0.019}, "spins along a": {"V": -0.036}}}, "ground_state": {"method": "r²SCAN+U", "program": "dft", "energy_above_hull_meV_per_atom": 89, "magnetic_order": "antiferromagnetic"}, "notes_on_the_results": {"notes": ["In the calculated order, spins are opposed in 2/3 of the V–V pairs at 4.68 Å. The real crystal's pattern can be another.", "These values may be far off, even in sign, since it is an insulator whose V has 3 of one spin's d orbitals, and none of the other's, over 80% full, but doesn't lie in an octahedron of anions.", "The spins come out lying in the plane at right angles to c. Along c they cost 0.178 meV per magnetic atom more, so K = −0.198 MJ/m³. In our tests on insulators semilocal functionals have missed by as much as this K, so which direction is easiest is in some doubt. The order has less symmetry than the crystal, and this is for the domain whose spins are reversed by the shortest step along [110] and kept by that along a.", "In meV per magnetic atom, the energy along a less that along c is made of −0.172 from spin–orbit coupling in second variation and −0.006 from the dipolar fields between the atoms (without a sample's shape). Half the change in each element's spin–orbit energy is Al +0.000, V −0.175, B +0.000, O +0.002. That splits what two elements cause together equally between them, and would add up to the first part if second order were exact.", "Orbital moments are means over a site's atoms, projected on orthogonalised (Löwdin) atomic orbitals, in second variation, and positive where parallel to the atom's spin.", "The dipolar part is summed over the spin density of the run without spin–orbit coupling. It leaves out each atom's field on itself, taking an atom to be all the points that lie nearest to it. With touching spheres as the atoms, it would be −0.016 meV per magnetic atom, in place of −0.006.", "In its projected form, r²SCAN sees the spin density only along the direction that is being tested, so a tilt of the spins away from that direction has no exchange field.", "The finest k-mesh has 288 points, with a smearing of 0.05 eV. The directions are compared by their free energies at that smearing. The PAW data and the cutoff, of 594 eV, are the defaults of the DFT code."]}, "run_times": {"this_property": ["r²SCAN single point (24 atoms, 36 k-points, spin-polarised): 30 s on 4 vCPUs (Intel Xeon).", "NumPy and SciPy, dipolar sum over the spin density: 20 s on 4 vCPUs (Intel Xeon).", "r²SCAN single point with force-theorem magnetic anisotropy, continued from the converged state, 2 runs (24 atoms, 36 k-points, spin-polarised): 96 s and 5.6 min (288-point k-mesh for the non-self-consistent bands) on 4 vCPUs (Intel Xeon).", "Together these used 32 vCPU-minutes."]}}